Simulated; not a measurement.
{"formula": "LaRh2", "space_group": "Fd-3m", "property": "relaxed structure and ground state", "method": {"name": "r²SCANh", "program": "dft", "in_general": "The crystal is relaxed with density functional theory in a plane-wave PAW code, using r²SCANh, a hybrid of r²SCAN with a tenth of exact exchange, with spin. DFT starts from a learned potential's guess (PET-MAD or PET-OMat) where that lies near the starting structure, and from the starting structure too where the guess goes far. A few collinear magnetic orders are tried wherever a moment survives, and the relaxation keeps the starting symmetry unless such an order lowers it. All this is at 0 K, for perfectly ordered crystals, without zero-point energy, spin–orbit coupling, a Hubbard U or long-range dispersion forces. Here r²SCAN relaxes each crystal first and searches its magnetic orders. r²SCANh then relaxes it again on a coarser k-mesh, and its energy is corrected to the usual mesh by the change that r²SCAN shows between the two. That leaves an error of about 2 meV per atom in an insulator, and up to 20 in a metal. Where both functionals give a crystal no moments and a gap of over 0.15 eV, and r²SCAN shows that the coarser mesh displaces its structure, that is corrected in the same way."}, "notes": ["r²SCANh began from r²SCAN's result, and ran on a coarser k-mesh. Its energy is corrected to the usual mesh by the change that r²SCAN shows between the two, which in a metal leaves it uncertain by 5 to 20 meV per atom."], "structure": {"origin_choice": 2, "cell": {"a": 7.629}, "sites": [["La", "8a", 0.125, 0.125, 0.125], ["Rh", "16d", 0.5, 0.5, 0.5]], "relaxed_in": "r²SCANh", "starting_structure": "a measured one from the Crystallography Open Database", "before_relaxation": {"space_group": "Fd-3m", "origin_choice": 2, "cell": {"a": 7.628}, "sites": [["La", "8a", 0.125, 0.125, 0.125], ["Rh", "16d", 0.5, 0.5, 0.5]]}}, "values": {"volume_Å3_per_atom": 18.5, "density_g_per_cm3": 10.31, "formation_energy_eV_per_atom": -0.806, "band_gap_eV": 0.0, "magnetic_order": "none"}, "measured": ["Measured at an unlisted temperature: a = 7.628 Å (Transactions of the Metallurgical Society of AIME 245, 1561, 1969; COD 1539384). The relaxed volume is the same."], "notes_on_the_results": {"notes": ["Relaxed LaRh₂: space group Fd-3m, 6 atoms in the primitive cell, 18.50 Å³ per atom, 10.31 g/cm³", "Neighbours: La has 12 Rh at 3.16 Å and 4 La at 3.30 Å. Rh has 6 Rh at 2.70 Å and 6 La at 3.16 Å [icosahedron].", "Formation energy: −0.806 eV per atom, from double hcp La (space group P6_3/mmc) and fcc Rh (space group Fm-3m).", "Magnetism: no moments. No lower state with moments came from a search in r²SCAN, or from a start with high spins in r²SCANh.", "r²SCAN had relaxed the crystal to 18.66 Å³ per atom.", "Band gap (r²SCANh): none, so it is a metal."]}, "run_times": {"this_calculation": ["The learned potential PET-MAD, first guess at the structure, which DFT may not use (6 atoms): 12 s on 4 vCPUs (AMD EPYC).", "r²SCAN single point, 7 runs (6 atoms): from 4 s (7×7×7 k-mesh, light settings) to 10 s (9×9×9 k-mesh) on 4 vCPUs (AMD EPYC), summing to 44 s.", "r²SCAN relaxation (6 atoms, 7×7×7 k-mesh, 5 steps): 10 s on 4 vCPUs (AMD EPYC).", "r²SCANh single point, 3 runs (6 atoms, 5×5×5 k-mesh): from 29 s to 70 s (both of those: spin-polarised) on 16 vCPUs (AMD EPYC), summing to 2.1 min.", "r²SCANh relaxation (6 atoms, 5×5×5 k-mesh, 4 steps): 79 s on 16 vCPUs (AMD EPYC).", "Together these used 60 vCPU-minutes."]}}